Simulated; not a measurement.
{"formula": "FeBO3", "space_group": "R-3c", "property": "the optical frequencies, with the atoms that move in each", "method": {"name": "lattice dynamics at Γ, starting from the crystal as relaxed in rev-vdW-DF2", "program": "VASP 6.6.1", "run_in": "rev-vdW-DF2", "as_run": ["VASP calculated the vibrations at Γ from displacements in rev-vdW-DF2, for the relaxed crystal, in its magnetic order."], "in_general": "The harmonic frequencies at the zone centre of the primitive cell are calculated in the ground state's own method and magnetic order, for a metal or an insulator. They leave out the longitudinal shift, anharmonicity and the rest of the zone, so they can't show that a crystal is stable. Against 15 or more crystals' measurements, r²SCAN's and HSE06's highest frequency was typically 2 or 3% off, more if soft. Our DFT code gives the force constants, or VASP the forces on displaced atoms, from which our own scripts take them. The scripts impose the crystal's symmetry and the acoustic sum rule, and find the modes."}, "notes": ["VASP calculated the vibrations at Γ from displacements in rev-vdW-DF2, for the relaxed crystal, in its magnetic order."], "values": {"lowest_optical_vibration_at_Γ_in_cm⁻¹": 201, "highest_vibration_at_Γ_without_the_longitudinal_shift_in_cm⁻¹": 1157}, "structure": {"cell": {"a": 4.641, "c": 14.43}, "sites": [["Fe", "6b", 0, 0, 0], ["B", "6a", 0, 0, 0.25], ["O", "18e", 0.2983, 0, 0.25]], "relaxed_in": "rev-vdW-DF2", "starting_structure": "a measured one from the Crystallography Open Database"}, "notes_on_the_results": {"notes": ["Optical vibrations at Γ in cm⁻¹, each with the element that has the largest share of its kinetic energy: 201 (×2, 74% Fe), 202 (47% O), 245 (×2, 52% Fe), 253 (×2, 86% O), 299 (100% Fe), 316 (×2, 72% O), 349 (79% O), 357 (×2, 99% O), 374 (89% O), 435 (82% O), 593 (×2, 91% O), 608 (×2, 89% O), 641 (78% B), 679 (61% B), 892 (100% O), 899 (100% O), 1143 (×2, 74% B), 1157 (×2, 75% B). In a polar crystal these are the transverse frequencies.", "Each element's frequency in cm⁻¹, if one of its atoms moved in every primitive cell, all in step, with the other atoms held, as a root mean square over sites and directions: Fe 225, B 894 and O 551. The root mean square of all the frequencies at Γ, with the three acoustic ones as zero, is 594 cm⁻¹."]}, "run_times": {"this_calculation": ["VASP, rev-vdW-DF2 forces in one displaced cell for Γ phonons, 5 runs (10 atoms, 448 k-points, spin-polarised): 3.6 to 6.0 min each on 16 vCPUs, summing to 22 min."]}}